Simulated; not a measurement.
{"formula": "MoMn2Ni9", "space_group": "P4/mmm", "property": "electric field gradients and quadrupole couplings", "method": {"name": "r²SCAN", "program": "our DFT code", "known_error": "In our tests on 74 crystals, none a known magnet or with a U, 83 quadrupole couplings lay typically 10% from the measured ones, but small ones can be far off, and in four salts with nearly degenerate d orbitals Fe's Mössbauer splittings were mostly 1.6 to 3 times too large."}, "notes": ["The gradients are for atoms at rest. Vzz is the tensor's principal value of largest size. A coupling is the size of eQVzz/h, for the isotope's tabulated quadrupole moment Q (Stone, IAEA, INDC(NDS)-0833, 2021). A site's number counts its element's sites in the structure's order.", "The gradient at Ni1, Ni2, Ni3 and Ni4 is less sure than the known error says. In our repeats of gradients over 0.3 × 10²¹ V/m² that passed our other checks, our DFT code's and VASP's sizes differed by over a quarter at 17 of 48 sites of Ni and 12 of 44 of Ir, against 4% of all others.", "The gradients are those of the magnetic state, whose order, uneven filling of the orbitals or slight distortion can give a site a gradient or an asymmetry that the structure's symmetry forbids. Where it makes a site's atoms differ, the largest is given. An NQR line leaves out the hyperfine field of that order, which would split it.", "The remaining notes are on the crystal's structure and ground state.", "r²SCAN can give a metal moments that are too large, or that the real one lacks, and can choose the wrong order."], "caution": "Some of these results are doubtful; see the notes after them.", "values": {"sites": {"Mo": {"Vzz_1e21_V_per_m2": 2.33, "asymmetry": 0.0, "isotope": "95Mo", "quadrupole_coupling_size_MHz": 1.24, "highest_NQR_line_MHz": 0.372}, "Mn": {"Vzz_1e21_V_per_m2": 0.13, "asymmetry": 0.0, "Vzz_axis": "along c", "isotope": "55Mn", "quadrupole_coupling_size_MHz": 1.08, "highest_NQR_line_MHz": 0.323}, "Ni1": {"Vzz_1e21_V_per_m2": -2.79, "asymmetry": 0.0, "isotope": "61Ni", "quadrupole_coupling_size_MHz": 10.9, "highest_NQR_line_MHz": 5.46}, "Ni2": {"Vzz_1e21_V_per_m2": 1.24, "asymmetry": 0.2, "isotope": "61Ni", "quadrupole_coupling_size_MHz": 4.84, "highest_NQR_line_MHz": 2.44}, "Ni3": {"Vzz_1e21_V_per_m2": 1.4, "asymmetry": 0.0, "isotope": "61Ni", "quadrupole_coupling_size_MHz": 5.5, "highest_NQR_line_MHz": 2.75}, "Ni4": {"Vzz_1e21_V_per_m2": -0.81, "asymmetry": 0.62, "isotope": "61Ni", "quadrupole_coupling_size_MHz": 3.19, "highest_NQR_line_MHz": 1.69}}}, "structure": {"cell": {"a": 3.564, "c": 10.731}, "sites": [["Mo", "1a", 0, 0, 0], ["Mn", "2g", 0, 0, 0.3376], ["Ni", "1c", 0.5, 0.5, 0], ["Ni", "2e", 0, 0.5, 0.5], ["Ni", "2h", 0.5, 0.5, 0.3328], ["Ni", "4i", 0, 0.5, 0.1665]], "relaxed_in": "r²SCAN", "starting_structure": "a calculated one from the Alexandria database"}, "ground_state": {"method": "r²SCAN", "program": "our DFT code", "energy_above_hull_meV_per_atom": 21, "magnetic_order": "antiferromagnetic", "kind_of_order_is_decided_in_this_method": false}, "notes_on_the_results": {"notes": ["By Löwdin's projections, Mn's d orbitals hold 5.68 electrons, and dxy + dx²−y² − (dxz + dyz)/2 − dz² is +0.01, with z along the axis of Vzz. These counts move charge from anions to cations, so they compare only between sites with like neighbours, and to about 0.03 electron. A positive imbalance makes Vzz more positive, but uneven p orbitals, which aren't counted, often outweigh it.", "At Mo, Ni1, Ni2, Ni3 and Ni4, a coarser mesh of k-points may change the gradient by up to a quarter, or by 0.04 × 10²¹ V/m² where it is small.", "The remaining notes are on the crystal's structure and ground state.", "The magnetic order is undecided, since the lowest states are too close to rank with confidence."]}, "run_times": {"this_property": ["Our DFT code, r²SCAN single point with electric field gradients, 2 runs (24 atoms, spin-polarised): 71 s (392 k-points) and 76 s (676 k-points) on 16 vCPUs (AMD EPYC).", "Our DFT code, r²SCAN single point (24 atoms, 392 k-points, spin-polarised): 56 s on 16 vCPUs (AMD EPYC).", "Together these used 54 vCPU-minutes."]}}